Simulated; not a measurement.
{"formula": "Pd0.233Zn0.767Cu", "space_group": "Pm-3m", "property": "random alloy", "of": {"alloy": "Pd1-xZnxCu", "x": 0.767}, "method": {"name": "r²SCAN on a special quasirandom cell of 60 atoms, at 0 K and without the entropy of mixing", "program": "The DFT code, and icet 4.0 for the arrangement", "known_error": "We have no test on such alloys, and in our tests on eight alloys of two metals, the mixing energy missed the measured or fitted one by 17 meV per atom on average, and by 48 in Cu–Au."}, "notes": ["Neither end member was found to have moments, and the cell was calculated without spin.", "The distances are means over each shared site's 8 nearest atoms in the structure that is given, and leave out any bond that the cell has formed since.", "The formation energy is relative to fcc Pd (ferromagnetic in r²SCAN, unlike the real metal; the moments lower it by about 10 meV per atom), hcp Zn and fcc Cu.", "Our list of phases has no other structure of this formula, so none was compared."], "caution": "Some of these results are doubtful; see the notes after them.", "structure": {"cell": {"a": 2.952}, "sites": [[{"Pd": 0.233, "Zn": 0.767}, "1a", 0, 0, 0], ["Cu", "1b", 0.5, 0.5, 0.5]], "relaxed_in": "r²SCAN", "starting_structure": "one between the relaxed PdCu and CuZn, both begun in the structure of PdCu, which is a measured one from the Crystallography Open Database"}, "values": {"mixing_energy_meV_per_atom": -46.8, "interaction_parameter_eV_per_shared_site": -0.523, "formation_energy_eV_per_atom": -0.159, "density_g_per_cm3": 9.11, "volume_Å3_per_atom": 12.62, "volume_above_vegards_law_percent": 1.9, "mean_lengths_of_the_given_structures_bonds_Å": {"Pd–Cu": 2.64, "Zn–Cu": 2.59}}, "ground_state": {"method": "r²SCAN", "program": "dft", "energy_above_hull_meV_per_atom": 49}, "notes_on_the_results": {"notes": ["The cell didn't keep the structure that is given, since its atoms lie 0.36 Å (rms) from their sites and it was strained by 11%, so its values are those of a distorted form.", "Among measured and predicted phases the hull is of Cu3Zn (Pm-3m), PdZn (P4/mmm) and Cu5Zn8 (I-43m), and lies 96 meV per atom below the end members in this structure, from which the mixing energy is taken.", "The mixing energy takes the end members on the cell's own k-points, and would be −46.8 meV per atom with them on their usual meshes. In our tests on small cells of metals, the k-points left errors of up to 4 meV per atom in the mixing energy.", "The structure is the supercell's average, in PdCu's symmetry, and the atoms lie up to 0.46 Å from its sites. A learned potential took the relaxation's first steps, and DFT finished it."]}, "run_times": {"this_property": ["r²SCAN single point, 10 runs (2 atoms): from 1 s (2,048 k-points, light settings) to 43 s (4,320 k-points) on 4 vCPUs, summing to 1.9 min.", "r²SCAN single point (60 atoms, 144 k-points): 22 min on 16 vCPUs (AMD EPYC).", "r²SCAN relaxation, 4 runs (2 atoms): from 5 s (3,456 k-points, 3 steps) to 22 s (8,788 k-points, 4 steps) on 4 vCPUs (Intel Xeon), summing to 46 s.", "r²SCAN relaxation (60 atoms, 60 k-points, 6 steps): 39 min on 16 vCPUs (AMD EPYC).", "r²SCAN single point with band energies, 2 runs (2 atoms, bands at 288 k-points): 3 s (13×13×13 k-mesh) and 4 s (2,048 k-points) on 4 vCPUs (Intel Xeon).", "The learned potential PET-MAD, first guess at the structure, which DFT may not use (2 atoms): 13 s on 4 vCPUs (AMD EPYC).", "The learned potential PET-MAD, relaxations of the shaken end members, with the choice of their supercell (60 atoms): 32 s on 4 vCPUs (AMD EPYC).", "icet and the learned potential PET-MAD, search for a special quasirandom structure, and its relaxation to start DFT from (60 atoms): 88 s on 4 vCPUs (AMD EPYC).", "Together these used 17 vCPU-hours.", "Its runs, timed or not, include those on its pure end members."]}}